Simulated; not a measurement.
{"formula": "Cu2As2O7", "space_group": "C2/m", "property": "refractive index and optical absorption", "method": {"name": "r²SCAN by independent particles, moved to HSE06's gap, without excitons, local fields, phonons or spin–orbit coupling", "program": "dft", "known_error": "We have no test on magnets, and in our tests on 54 other crystals with direct gaps over 1.2 eV, it missed the refractive index measured below the gap by 3% on average."}, "notes": ["The onsets share the error of HSE06's gap. In our tests on nine magnetic oxides of copper, HSE06's gap was always wider than the measured one, by 1.4 eV on average.", "The remaining notes are on the crystal's structure and ground state.", "A real form can lie above another if it is made at high pressure or temperature. DFT can also misrank two forms, as r²SCAN puts rutile above anatase, and hcp Co above bcc.", "r²SCAN can choose the wrong magnetic order, or give one to a crystal that really has none."], "caution": "Some of these results are doubtful; see the notes after them.", "values": {"refractive_index_at_long_wavelengths": 1.84, "electronic_permittivity": 3.38, "refractive_index_at_589_nm": 1.88, "refractive_index_at_589_nm_by_polarisation": {"at 29° from a": 1.76, "at 50° from c": 1.91, "along b": 1.96}, "birefringence_at_long_wavelengths": 0.176, "birefringence_at_589_nm": 0.202, "abbe_number": 28, "onset_of_direct_absorption_at_1_per_μm_eV": 4.25, "onset_above_band_gap_eV": 0.09, "onset_of_direct_absorption_at_10_per_μm_eV": 4.31, "direct_absorption_at_589_nm_per_μm": 0, "efficiency_of_an_ideal_solar_cell_0.5_μm_thick_by_direct_absorption_percent": 0.0}, "structure": {"cell": {"a": 7.23, "b": 8.247, "c": 4.89, "beta": 111.34}, "sites": [["Cu", "4g", 0, 0.3136, 0], ["As", "4i", 0.2061, 0, 0.405], ["O", "2c", 0, 0, 0.5], ["O", "4i", 0.3982, 0, 0.7334], ["O", "8j", 0.2072, 0.1676, 0.2159]], "relaxed_in": "r²SCAN", "starting_structure": "a measured one from the Crystallography Open Database"}, "ground_state": {"method": "r²SCAN", "program": "dft", "energy_above_hull_meV_per_atom": 12, "magnetic_order": "antiferromagnetic"}, "notes_on_the_results": {"notes": ["Every transition is moved up by 2.71 eV, which makes the least direct gap 4.25 eV, as in HSE06. The band gap in HSE06 is 4.16 eV, and without phonons nothing is absorbed between the two.", "The transition across r²SCAN's least direct gap is weak: its Kane energy 2|p|²/m is 0.06 eV, as a mean over polarisations. No transition at that point up to 3.0 eV higher has a mean Kane energy of 1 eV. But absorption is strong just above that gap, so the transition across the least direct gap doesn't describe the edge.", "Some polarisation reaches 1 per μm at 4.25 eV, and at 4.37 eV all of them do, a spread of 0.13 eV.", "Up to 11 eV, the mean ε₂, smoothed, has peaks of 2.7 at 4.7 eV, 2.1 at 7.2 eV and 2.6 at 9.0 eV.", "The shift exceeds the gap that it corrects, so the strength of the absorption near the edge is uncertain. Where that absorption is strong, the index is uncertain too, even at long wavelengths. In a magnet one shift for all transitions is crude, and those within an ion's own shell, which colour many such crystals, are missing. Local fields, which are strong in a molecule or a molecular ion, would lower the index most along its bonds, and can halve the birefringence.", "The remaining notes are on the crystal's structure and ground state.", "Another structure of this formula, a measured one (COD 4505377) in space group C2/c, lies 10 meV per atom below the crystal.", "Without a U, the gap in r²SCAN of a compound with moments on an open d shell can be several times too narrow."]}, "run_times": {"this_property": ["HSE06 single point with band energies (22 atoms, 36 k-points, bands at 4 k-points, spin-polarised): 3.4 min on 16 vCPUs (AMD EPYC).", "r²SCAN single point with independent-particle optics, 2 runs (22 atoms, 144 k-points, spin-polarised): 21 s (1 k-point for the optics, 31 empty bands) and 9.9 min (61 empty bands) on 16 vCPUs (AMD EPYC).", "Together these used 3.6 vCPU-hours."]}}